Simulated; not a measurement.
{"formula": "Cs2LiCoO4", "space_group": "Fddd", "property": "orbital make-up of the electronic states", "method": {"name": "r²SCAN+U (U = 2.3 eV on Co), with Löwdin's projections of the states", "program": "our DFT code", "known_error": "In our tests on eleven compounds of Cr to Ni, VASP's U, which acts on other orbitals than our DFT code's, gave the d states 1 to 9 points more of the valence edge, in one made the lowest empty state another band's, and moved the d states' centre up by up to 0.4 eV and the anion's p down by up to 0.6 in the five where those were compared, while another choice of orbitals often changes a share by 10 to 60% of itself."}, "notes": ["Our DFT code projects the states on free atoms' orbitals, made orthogonal by Löwdin's method, and our own script averages over energy, so counts and shares are approximate.", "A shell's centre is the mean energy of the middle 80% of its filled states, over all its element's atoms, and its marks are the means around their 10% and 90% points. Its count includes its share of the bonds, so a formally empty shell has one too.", "What a shell has below the lowest energy that is counted, as in the 2s bands of N, O and F, is left out, so its count can be short.", "Energies are from the valence-band top, and states are counted down to −12 eV, or −17 for Cs 5p. A shell may have gaps between its marks, so its centre is a mean and needn't be a level. Weight in a distant band can pull a mark far out, and the centre too.", "The U lowers the filled states of the shell that it acts on and raises the empty ones, so these figures depend on its size.", "The shares of the highest filled and the lowest empty state are means over any states that are degenerate with them. Those within 0.3 eV can differ, since a flatter band nearby can outweigh that state.", "The rest of the states lies in shells that aren't named, such as most elements' outer s, or in no orbital, as between the atoms. Most metals' empty p shells aren't projected on, so their neighbours' counts and shares take in part of that weight.", "The empty d shell of Cs isn't projected on, so the other atoms' shares take in part of that weight.", "These states are calculated without spin–orbit coupling, which would split Cs 5p.", "The remaining notes are on the crystal's structure and ground state.", "In our tests on oxides, the gap in r²SCAN with a U missed measured ones by 0.5 eV on average, and was about as often too wide as too narrow.", "r²SCAN+U can choose the wrong magnetic order, or give one to a crystal that really has none."], "caution": "The crystal's structure or ground state is in some doubt; see the notes after the results.", "values": {"filled_shells": {"Cs 5p": {"electrons_per_atom": 5.9, "centre_eV": -7.24, "lower_mark_eV": -7.8, "upper_mark_eV": -6.6}, "Co 3d": {"electrons_per_atom": 6.7, "centre_eV": -4.86, "lower_mark_eV": -6.7, "upper_mark_eV": -1.5}, "O 2p": {"electrons_per_atom": 5.0, "centre_eV": -1.94, "lower_mark_eV": -4.2, "upper_mark_eV": -0.4}}, "shares_within_0.3_eV_of_the_valence_band_top_percent": {"O 2p": 77, "Co 3d": 19, "the rest": 4}, "shares_within_0.3_eV_of_the_conduction_band_bottom_percent": {"O 2p": 66, "Co 3d": 29, "the rest": 5}, "shares_of_the_highest_filled_state_percent": {"O 2p": 79, "Co 3d": 18, "the rest": 2}, "shares_of_the_lowest_empty_state_percent": {"O 2p": 64, "Co 3d": 30, "the rest": 6}}, "structure": {"origin_choice": 2, "cell": {"a": 4.943, "b": 12.349, "c": 20.612}, "sites": [["Cs", "16g", 0.125, 0.125, 0.2989], ["Li", "8a", 0.125, 0.125, 0.125], ["Co", "8b", 0.125, 0.125, 0.625], ["O", "32h", 0.0999, 0.2888, 0.8364]], "relaxed_in": "r²SCAN+U (U = 2.3 eV on Co)", "starting_structure": "a calculated one from the Alexandria database"}, "ground_state": {"method": "r²SCAN+U", "program": "our DFT code", "energy_above_hull_meV_per_atom": 85, "magnetic_order": "antiferromagnetic"}, "notes_on_the_results": {"notes": ["The highest energy at which Cs 5p holds most of the states is −6.68 eV, with no empty range between that and the next filled states.", "The remaining notes are on the crystal's structure and ground state.", "The electrons with a U may settle in several states, and this is the lowest that a search found in this cell."]}, "run_times": {"this_property": ["Our DFT code, r²SCAN+U single point with density of states (32 atoms, 36 k-points, 378-point k-mesh for the density of states, spin-polarised): 5.4 min on 16 vCPUs (Intel Xeon)."]}}